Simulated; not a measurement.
{"formula": "Rb2WBr4F2", "space_group": "C2/m", "property": "effective masses", "method": {"name": "r²SCAN+U+rVV10 without spin–orbit coupling or phonons, as the bare bands' conductivity masses, averaged over each edge's carriers at 300 K", "program": "The DFT code and BoltzTraP2 26.3.1"}, "notes": ["A carrier's mass is the harmonic mean over directions.", "The distance to the next band is the least at one k-point, among the states within 0.1 eV of the edge.", "The masses are averaged over magnetic domains.", "Spin–orbit coupling on its heavy atoms can change the masses markedly.", "The moments are held in their order, which a real crystal may have lost at 300 K. Another order, even of nearly the same energy, can halve or double a heavy mass.", "Values are capped at 50 mₑ. A heavier mass is only rough, and the interpolation's noise can make it far too light.", "These masses can depend strongly on the U, and with the same U two codes differed by a quarter in one of our tests. Real carriers in such a crystal may hop as small polarons, which are left out.", "The remaining notes are on the crystal's structure and ground state.", "The magnetic orders were compared without spin–orbit coupling, which is strong on W, and can change which is lowest.", "r²SCAN+U+rVV10 can choose the wrong magnetic order, or give one to a crystal that really has none."], "caution": "Some of these results are doubtful; see the notes after them.", "structure": {"cell": {"a": 11.61, "b": 7.417, "c": 5.847, "beta": 102.91}, "sites": [["Rb", "4i", 0.3296, 0, 0.6693], ["W", "2a", 0, 0, 0], ["Br", "8j", 0.0982, 0.2474, 0.8023], ["F", "4i", 0.1364, 0, 0.2624]], "relaxed_in": "r²SCAN+U+rVV10 (U = 3 eV on W)", "starting_structure": "a calculated one from the Alexandria database"}, "values": {"electron_mass_mₑ": 21, "electron_masses_by_direction_mₑ": {"along a": 10, "along b": 24, "normal to the ab plane": "over 50"}, "electron_density_of_states_mass_mₑ": 12, "effective_density_of_conduction_states_at_300_K_per_cm3": 1e+21, "distance_to_the_next_conduction_band_of_its_spin_eV": 0.99, "hole_mass_mₑ": 5.3, "hole_masses_by_direction_mₑ": {"at 3° from the normal to the bc plane": 2.8, "along b": 7.4, "at 3° from c": 14}, "hole_density_of_states_mass_mₑ": 5.3, "effective_density_of_valence_states_at_300_K_per_cm3": 3.1e+20, "distance_to_the_next_valence_band_of_its_spin_eV": 0.6}, "ground_state": {"method": "r²SCAN+U+rVV10", "program": "dft", "energy_above_hull_meV_per_atom": 22, "magnetic_order": "antiferromagnetic"}, "notes_on_the_results": {"notes": ["Electrons: 10.2 mₑ along a, 24.5 along b and 220 normal to the ab plane, with a harmonic mean of 20.9. Their density-of-states mass, with all bands and valleys, is 12.0 mₑ. At the edge's own wavevector, the next band of its spin lies 1.01 eV higher. Among the states within 0.1 eV of the edge, that vertical distance falls to about 0.99 eV.", "The magnetic cell is twice as large as the crystal's primitive cell. That folds the bands, so the next band can be the same one, brought from another wavevector.", "The remaining notes are on the crystal's structure and ground state.", "The gap in r²SCAN+U+rVV10 may be too narrow, but a U on Mo or W can also open a gap in a crystal that is really a metal."], "on_the_method": {"known_error": "We have no test on magnets or on bands as narrow as its electrons' and holes', whose masses depend strongly on the functional and the U, and whose real carriers often hop as small polarons."}}, "run_times": {"this_property": ["r²SCAN+U+rVV10 single point with band energies, 4 runs (18 atoms, 90 k-points, spin-polarised): from 40 s (bands at 290 k-points) to 53 s (bands at 320 k-points) on 16 vCPUs, summing to 3.3 min.", "BoltzTraP2, band interpolation and Boltzmann transport (18 atoms, 4 bands, 311 irreducible k-points): 4 s on 4 vCPUs (AMD EPYC).", "Together these used 53 vCPU-minutes."]}}